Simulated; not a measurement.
{"formula": "Ni2Fe3Cr(PO4)6", "space_group": "R3", "property": "orbital make-up of the electronic states", "method": {"name": "r²SCAN+U (U = 2.4 eV on Ni, 2.5 eV on Fe and 1 eV on Cr), with Löwdin's projections of the states", "program": "our DFT code", "known_error": "In our tests on eleven compounds of Cr to Ni, VASP's U, which acts on other orbitals than our DFT code's, gave the d states 1 to 9 points more of the valence edge, in one made the lowest empty state another band's, and moved the d states' centre up by up to 0.4 eV and the anion's p down by up to 0.6 in the five where those were compared, while another choice of orbitals often changes a share by 10 to 60% of itself."}, "notes": ["Our DFT code projects the states on free atoms' orbitals, made orthogonal by Löwdin's method, and our own script averages over energy, so counts and shares are approximate.", "A shell's centre is the mean energy of the middle 80% of its filled states, over all its element's atoms, and its marks are the means around their 10% and 90% points. Its count includes its share of the bonds, so a formally empty shell has one too.", "What a shell has below the lowest energy that is counted, as in the 2s bands of N, O and F, is left out, so its count can be short.", "Energies are from the valence-band top, and states are counted down to −12 eV. A shell may have gaps between its marks, so its centre is a mean and needn't be a level. Weight in a distant band can pull a mark far out, and the centre too.", "The U lowers the filled states of the shell that it acts on and raises the empty ones, so these figures depend on its size.", "The shares of the highest filled and the lowest empty state are means over any states that are degenerate with them. Those within 0.3 eV can differ, since a flatter band nearby can outweigh that state.", "The rest of the states lies in shells that aren't named, such as most elements' outer s, or in no orbital, as between the atoms. Most metals' empty p shells aren't projected on, so their neighbours' counts and shares take in part of that weight.", "The remaining notes are on the crystal's structure and ground state.", "In our tests on oxides, the gap in r²SCAN with a U missed measured ones by 0.5 eV on average, and was about as often too wide as too narrow.", "r²SCAN+U can choose the wrong magnetic order, or give one to a crystal that really has none."], "caution": "The crystal's structure or ground state is in some doubt; see the notes after the results.", "values": {"filled_shells": {"Ni 3d": {"electrons_per_atom": 8.2, "centre_eV": -2.83, "lower_mark_eV": -5.4, "upper_mark_eV": -1.3}, "Fe 3d": {"electrons_per_atom": 5.6, "centre_eV": -5.56, "lower_mark_eV": -7.7, "upper_mark_eV": -1.7}, "Cr 3d": {"electrons_per_atom": 3.9, "centre_eV": -3.65, "lower_mark_eV": -7.3, "upper_mark_eV": -0.8}, "P 3p": {"electrons_per_atom": 1.0, "centre_eV": -5.22, "lower_mark_eV": -7.2, "upper_mark_eV": -2.3}, "O 2p": {"electrons_per_atom": 5.1, "centre_eV": -3.06, "lower_mark_eV": -7.1, "upper_mark_eV": -0.5}}, "shares_within_0.3_eV_of_the_valence_band_top_percent": {"O 2p": 90, "Fe 3d": 5, "Ni 3d": 2, "Cr 3d": 1, "the rest": 2}, "shares_within_0.3_eV_of_the_conduction_band_bottom_percent": {"O 2p": 58, "Cr 3d": 36, "Fe 3d": 1, "Ni 3d": 1, "P 3p": 1, "the rest": 3}, "shares_of_the_highest_filled_state_percent": {"O 2p": 99, "the rest": 1}, "shares_of_the_lowest_empty_state_percent": {"O 2p": 55, "Cr 3d": 38, "Fe 3d": 2, "P 3p": 1, "the rest": 3}, "other_spins_edge_below_the_valence_band_top_eV": 0.07, "other_spins_edge_above_the_conduction_band_bottom_eV": 2.01, "top_and_bottom_have_opposite_spins": false}, "structure": {"cell": {"a": 8.515, "c": 20.294}, "sites": [["Ni", "3a", 0, 0, -0.0005], ["Ni", "3a", 0, 0, 0.5003], ["Fe", "3a", 0, 0, 0.1427], ["Fe", "3a", 0, 0, 0.3557], ["Fe", "3a", 0, 0, 0.642], ["Cr", "3a", 0, 0, 0.8562], ["P", "9b", 0.0387, 0.369, 0.9149], ["P", "9b", 0.0401, 0.6684, 0.4153], ["O", "9b", -0.0068, 0.1964, 0.3109], ["O", "9b", 0.0095, 0.8186, 0.8111], ["O", "9b", 0.0103, 0.1721, 0.9211], ["O", "9b", 0.0232, 0.8371, 0.428], ["O", "9b", 0.1455, 0.4602, 0.8535], ["O", "9b", 0.1466, 0.6834, 0.3544], ["O", "9b", 0.1646, 0.4838, 0.2396], ["O", "9b", 0.1668, 0.685, 0.7402]], "relaxed_in": "r²SCAN+U (U = 2.4 eV on Ni, 2.5 eV on Fe and 1 eV on Cr)", "starting_structure": "a calculated one from the Materials Project"}, "ground_state": {"method": "r²SCAN+U", "program": "our DFT code", "energy_above_hull_meV_per_atom": 42, "magnetic_order": "ferrimagnetic", "kind_of_order_is_decided_in_this_method": false}, "notes_on_the_results": {"notes": ["The remaining notes are on the crystal's structure and ground state.", "The magnetic order is undecided, since the lowest states are too close to rank with confidence.", "The gap depends on the order: in r²SCAN+U and on the same k-points, another state, with opposed spins and no net moment, has a gap that is 0.05 eV wider.", "The electrons with a U may settle in several states, and this is the lowest that a search found in this cell."]}, "run_times": {"this_property": ["Our DFT code, r²SCAN+U single point with density of states (36 atoms, 5×5×5 k-mesh, 8×8×8 k-mesh for the density of states, spin-polarised): 5.3 min on 16 vCPUs (AMD EPYC)."]}}